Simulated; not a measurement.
{"formula": "Y2PdCu", "space_group": "P2_1/m", "property": "plasma frequency and Fermi velocity", "method": {"name": "r²SCAN", "program": "The DFT code and BoltzTraP2 26.3.1", "known_error": "In our tests on 28 metals, its plasma frequencies missed the measured ones by 13% in the median and were mostly too high, most of all in the magnets Fe and FeSn, at 1.7 and 2.6 times the measured."}, "notes": ["BoltzTraP2 interpolated the bands from 2398 irreducible k-points. The sums over the Fermi surface are at 300 K, without spin–orbit coupling. The plasma frequency is Drude's, unscreened. All electrons are taken to have one mean free path λ, which isn't calculated. Correlations that make electrons heavier are left out."], "caution": "The crystal's structure or ground state is in some doubt; see the notes after the results.", "structure": {"cell": {"a": 5.513, "b": 4.514, "c": 7.529, "beta": 110.07}, "sites": [["Y", "2e", 0.2227, 0.25, 0.4302], ["Y", "2e", 0.2232, 0.25, 0.9316], ["Pd", "2e", 0.6548, 0.25, 0.7871], ["Cu", "2e", 0.6532, 0.25, 0.29]], "relaxed_in": "r²SCAN", "starting_structure": "a calculated one from the Open Quantum Materials Database"}, "values": {"plasma_frequency_eV": 3.75, "rms_fermi_velocity_1e5_m_per_s": 4.71, "resistivity_times_mean_free_path_1e-16_ohm_m2": 17.6, "lowest_plasma_frequency_eV": 2.98, "highest_plasma_frequency_eV": 4.25, "resistivity_times_mean_free_path_along_best_axis_1e-16_ohm_m2": 14.1, "resistivity_times_mean_free_path_along_worst_axis_1e-16_ohm_m2": 27.6}, "ground_state": {"method": "r²SCAN", "program": "dft", "energy_above_hull_meV_per_atom": 0, "magnetic_order": "none"}, "notes_on_the_results": {"notes": ["The plasma frequency is 4.25 eV along b, 3.91 along c and 2.98 normal to the bc plane, with a root mean square of 3.75. On their own k-mesh, these sums have 0.53 states per eV and atom at the Fermi level.", "The resistivity times λ is 14.1 × 10⁻¹⁶ Ω m² along b, 15.8 at 2° from c and 27.6 at 2° from the normal to the bc plane, with a harmonic mean of 17.6.", "The remaining notes are on the crystal's structure and ground state.", "Learned potentials relaxed some other structures of this formula and put them higher, and DFT didn't calculate them, so one may still be lower."]}, "run_times": {"this_property": ["r²SCAN single point with band energies, 8 runs (8 atoms, 240 k-points): from 10 s (bands at 126 k-points) to 31 s (bands at 1,199 k-points) on 16 vCPUs (AMD EPYC), summing to 2.5 min.", "BoltzTraP2, band interpolation and Boltzmann transport, 4 runs (8 atoms, 6 bands): from 4 s (126 irreducible k-points) to 28 s (2,398 irreducible k-points) on 4 vCPUs (AMD EPYC), summing to 44 s.", "Together these used 43 vCPU-minutes."]}}